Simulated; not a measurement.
{"formula": "Li3MnFeO6", "space_group": "C2", "property": "band gap", "method": {"name": "HSE06, without phonons or spin–orbit coupling", "program": "dft", "known_error": "In our tests on 44 magnetic insulators of 3d metals, HSE06 missed the measured gap, mostly an edge of absorption, by 0.7 eV on average, and was usually too wide."}, "notes": ["The least direct gap is taken within one spin.", "HSE06's band edges were sought on its k-mesh, at points where the ground state's bands lie at or near their edges, and where its own levels pointed to a narrower gap. So a place that symmetry doesn't fix is usually taken from those bands, and is only rough.", "Excitations within a partly filled d shell can absorb light far below this gap.", "Coordinates of k are in the reciprocal axes of the conventional cell.", "The remaining notes are on the crystal's structure and ground state.", "r²SCAN+U can choose the wrong magnetic order, or give one to a crystal that really has none."], "values": {"band_gap_eV": 2.7, "gap_type": "between opposite spins", "valence_top_at": "near k = (0.32, 1, −0.13)", "conduction_bottom_at": "near k = (0.39, 0, −0.29)", "least_direct_gap_eV": 2.94, "least_direct_gap_at": "near k = (0.34, 0.01, −0.13)", "sizes_of_the_largest_moments_within_atomic_spheres_μB": {"Fe": 2.7, "Mn": 2.6}}, "structure": {"cell": {"a": 4.837, "b": 8.581, "c": 5, "beta": 107.56}, "sites": [["Li", "2a", 0, 0, 0], ["Li", "2a", 0, 0.3197, 0], ["Li", "2b", 0, 0.1655, 0.5], ["Mn", "2b", 0, 0.5011, 0.5], ["Fe", "2b", 0, 0.8283, 0.5], ["O", "4c", 0.2169, 0.6677, 0.7126], ["O", "4c", 0.2423, 0.9775, 0.7188], ["O", "4c", 0.2509, 0.8494, 0.2833]], "relaxed_in": "r²SCAN+U (U = 1.7 eV on Mn and 2.5 eV on Fe)", "starting_structure": "a calculated one from the Open Quantum Materials Database"}, "ground_state": {"method": "r²SCAN+U", "program": "dft", "energy_above_hull_meV_per_atom": 68, "band_gap_eV": 1.56, "magnetic_order": "ferrimagnetic"}, "notes_on_the_results": {"notes": ["The valence top is in the spin of the positive moments, and the conduction bottom in the other."]}, "run_times": {"this_property": ["HSE06 single point with band energies (11 atoms, 80 k-points, bands at 10 k-points, spin-polarised): 55 s on 16 vCPUs (Intel Xeon)."]}}